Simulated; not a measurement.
{"series": "Ions by the loss of CO from MCp(CO)(thf), in the gas", "what_changes": "the central atom, M", "about": "These values are gathered from the members' own records, and the series may have further members that aren't given here. A pair of members is compared in the methods that have both. The methods disagree on it if two put it in opposite orders, each by more than any stated margin, and it's otherwise too close to tell if one is within that margin. Signs are counted likewise. A percentage is null where the mean size is within the margin. Agreement between methods doesn't show that they're right.", "quantities": [{"quantity": "the threshold at 0 K of dissociative ionisation, in eV", "methods_and_checks": ["A threshold is the least energy that an electron has to bring for the parts at rest, with no barrier or resonance calculated, and a negative one means that the step gives out energy. Single points in PySCF, in a triple-zeta basis with diffuse functions (quadruple zeta for CCSD(T)), on ωB97X-D3(BJ) structures, with a shared spin–orbit shift and, unless the value is vertical, zero-point energy. A member may never have been made. Each ion has the lowest form that any start reached. Other isomers weren't searched for, and may lie lower. The check that follows covers only the members that are marked as within it. On 16 measured thresholds of dissociative ionisation (of halomethanes, three hydrides and three carbonyls), ωB97M-V is off by a mean of 0.25 eV (2.1%), which passes the limit of 3% that was set beforehand, as do its trends."], "members": [{"member": "e⁻ + CoCp(CO)(thf) → CoCp(thf)⁺ + CO + 2 e⁻", "note": "The methods disagree on the spin of CoCp(CO)(thf): the singlet is lower in B2GP-PLYP-D3(BJ), by up to 0.58 eV. The relaxed CoCp(CO)(thf) is taken as the triplet in every method. In the reference determinant of B2GP-PLYP-D3(BJ), CoCp(CO)(thf) is a mixture of spins (⟨S²⟩ is 2.51, against 2.00 for a pure triplet), which makes B2GP-PLYP-D3(BJ) less sure.", "ωB97M-V": 6.68, "PBE0-D3(BJ)": 6.9, "r²SCAN-D4": 7.4, "B2GP-PLYP-D3(BJ)": 6.57}, {"member": "e⁻ + RhCp(CO)(thf) → RhCp(thf)⁺ + CO + 2 e⁻", "ωB97M-V": 7.48, "PBE0-D3(BJ)": 7.74, "r²SCAN-D4": 7.99, "B2GP-PLYP-D3(BJ)": 7.91}, {"member": "e⁻ + IrCp(CO)(thf) → IrCp(thf)⁺ + CO + 2 e⁻", "ωB97M-V": 8.0, "PBE0-D3(BJ)": 8.29, "r²SCAN-D4": 8.41, "B2GP-PLYP-D3(BJ)": 8.33}], "agreement": {"margin": 0.05, "all methods": {"on_each_member's_sign": {"agree": 3, "disagree": 0}, "on_each_pair's_order": {"agree": 3, "disagree": 0}}, "PBE0-D3(BJ) against ωB97M-V": {"on_each_member's_sign": {"agree": 3, "disagree": 0}, "on_each_pair's_order": {"agree": 3, "disagree": 0}, "mean_difference": 0.257, "mean_absolute_difference_as_percent_of_the_mean_size": 3.5, "mean_absolute_difference_in_changes_between_members_as_percent_of_their_mean_size": 5.3}, "r²SCAN-D4 against ωB97M-V": {"on_each_member's_sign": {"agree": 3, "disagree": 0}, "on_each_pair's_order": {"agree": 3, "disagree": 0}, "mean_difference": 0.547, "mean_absolute_difference_as_percent_of_the_mean_size": 7.4, "mean_absolute_difference_in_changes_between_members_as_percent_of_their_mean_size": 23.5}, "B2GP-PLYP-D3(BJ) against ωB97M-V": {"on_each_member's_sign": {"agree": 3, "disagree": 0}, "on_each_pair's_order": {"agree": 3, "disagree": 0}, "mean_difference": 0.217, "mean_absolute_difference_as_percent_of_the_mean_size": 3.9, "mean_absolute_difference_in_changes_between_members_as_percent_of_their_mean_size": 40.9}}}, {"quantity": "the threshold at 0 K of dissociative attachment, with the electron on what remains, in eV", "methods_and_checks": ["A threshold is the least energy that an electron has to bring for the parts at rest, with no barrier or resonance calculated, and a negative one means that the step gives out energy. Single points in PySCF, in a triple-zeta basis with diffuse functions (quadruple zeta for CCSD(T)), on ωB97X-D3(BJ) structures, with a shared spin–orbit shift and, unless the value is vertical, zero-point energy. A member may never have been made. Each ion has the lowest form that any start reached. Other isomers weren't searched for, and may lie lower. Thresholds of attachment aren't checked against measurements."], "members": [{"member": "e⁻ + CoCp(CO)(thf) → CoCp(thf)⁻ (as loosely held pieces) + CO", "note": "CoCp(thf)⁻ has 1 stretched or broken Co–O bond (4.81 Å). Without the long bond, its pieces are C5H5Co (Hirshfeld charge -0.87) and C4H8O (Hirshfeld charge -0.13). So this value isn't comparable with an intact ion's. The methods disagree on the spin of CoCp(CO)(thf): the singlet is lower in B2GP-PLYP-D3(BJ), by up to 0.58 eV. The relaxed CoCp(CO)(thf) is taken as the triplet in every method. In the reference determinant of B2GP-PLYP-D3(BJ), CoCp(CO)(thf) is a mixture of spins (⟨S²⟩ is 2.51, against 2.00 for a pure triplet), which makes B2GP-PLYP-D3(BJ) less sure.", "ωB97M-V": 1.47, "PBE0-D3(BJ)": 1.63, "r²SCAN-D4": 1.99, "B2GP-PLYP-D3(BJ)": 1.04}, {"member": "e⁻ + RhCp(CO)(thf) → RhCp(thf)⁻ (as loosely held pieces) + CO", "note": "RhCp(thf)⁻ has 1 stretched or broken Rh–O bond (5.69 Å). Without the long bond, its pieces are C5H5Rh (Hirshfeld charge -0.87) and C4H8O (Hirshfeld charge -0.13). So this value isn't comparable with an intact ion's. The doublet of RhCp(thf)⁻ lies too close to its quartet to be sure of its spin.", "ωB97M-V": 1.91, "PBE0-D3(BJ)": 2.08, "r²SCAN-D4": 2.32, "B2GP-PLYP-D3(BJ)": 2.5}, {"member": "e⁻ + IrCp(CO)(thf) → IrCp(thf)⁻ (as loosely held pieces) + CO", "note": "IrCp(thf)⁻ has 1 stretched or broken Ir–O bond (4.50 Å). Without the long bond, its pieces are C5H5Ir (Hirshfeld charge -0.82) and C4H8O (Hirshfeld charge -0.18). So this value isn't comparable with an intact ion's. The methods disagree on the spin of IrCp(thf)⁻: the doublet is lower in B2GP-PLYP-D3(BJ), by up to 0.16 eV. The relaxed IrCp(thf)⁻ is taken as the quartet in every method.", "ωB97M-V": 2.49, "PBE0-D3(BJ)": 2.75, "r²SCAN-D4": 2.81, "B2GP-PLYP-D3(BJ)": 3.0}], "agreement": {"margin": 0.05, "all methods": {"on_each_member's_sign": {"agree": 3, "disagree": 0}, "on_each_pair's_order": {"agree": 3, "disagree": 0}}, "PBE0-D3(BJ) against ωB97M-V": {"on_each_member's_sign": {"agree": 3, "disagree": 0}, "on_each_pair's_order": {"agree": 3, "disagree": 0}, "mean_difference": 0.197, "mean_absolute_difference_as_percent_of_the_mean_size": 10.1, "mean_absolute_difference_in_changes_between_members_as_percent_of_their_mean_size": 9.8}, "r²SCAN-D4 against ωB97M-V": {"on_each_member's_sign": {"agree": 3, "disagree": 0}, "on_each_pair's_order": {"agree": 3, "disagree": 0}, "mean_difference": 0.417, "mean_absolute_difference_as_percent_of_the_mean_size": 21.3, "mean_absolute_difference_in_changes_between_members_as_percent_of_their_mean_size": 19.6}, "B2GP-PLYP-D3(BJ) against ωB97M-V": {"on_each_member's_sign": {"agree": 3, "disagree": 0}, "on_each_pair's_order": {"agree": 3, "disagree": 0}, "mean_difference": 0.223, "mean_absolute_difference_as_percent_of_the_mean_size": 26.1, "mean_absolute_difference_in_changes_between_members_as_percent_of_their_mean_size": 100.0}}}]}